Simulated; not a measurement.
{"formula": "HfO2", "space_group": "Pca2_1", "property": "point defect", "of": {"defect": "La on Hf's site"}, "method": {"name": "HSE06 supercell at one k-point, with the atoms relaxed from where r²SCAN left them after a search in PBEsol, and corrected for its size, with r²SCAN's changes of energy in a larger supercell of 192 atoms", "program": "VASP 6.6.1, with our DFT code for the band gap and the permittivities, and pydefect 0.10.1 for the correction", "known_error": "Only two deep acceptors' levels were checked, which were 0.06 and 0.13 eV deeper than measured; it binds localised holes less deeply than our study in r²SCAN, by up to 2 eV in the widest gaps; those tests had no larger supercell and no relaxation in the hybrid. This method failed a later check on impurities of many sorts, though it would have passed without the cases in Ge. It missed 11 of 52 measured levels, and we allowed at most a fifth. With each missed one put at a band edge, it was off by 17% of the gap on average, and a guess of mid-gap by 24%. That leaves out 54 more, which it hadn't settled or hadn't been run for. Of the 33 in hosts other than Ge it missed 2, and was off by 9%, against that guess's 24%."}, "notes": ["Charges from +1 to −1 were calculated, in a supercell of 96 atoms whose images lie 10.5 Å apart. There, at one mean-value k-point, away from Γ, VASP relaxed 25 defect structures with PBEsol, and then, with r²SCAN, the best at each charge that the defect held. A relaxation stops, often at its first step in the second functional, once it is predicted to gain under 4 meV more in the first or 8 meV in the second, and that gain is counted. One that runs out of steps may have up to 50 meV left. The size correction (after Kumagai and Oba) uses a static permittivity of 19 to 24 by axis.", "Where La has a partly filled d or f shell, its levels are less sure, since its starting structures and spins are r²SCAN's, and a hybrid too can misplace such a shell.", "This La has no valence electron left to give once the defect's charge is −1, so at +1 the further holes are on the host's atoms, some of which may have formed a new bond. Only the nearest neighbours are listed, so longer bonds may be left out.", "The remaining notes are on the crystal's structure and ground state.", "The gap in r²SCAN is typically 20 to 30% too narrow, by our tests."], "caution": "Some of these results are doubtful; see the notes after them.", "values": {"host_band_gap_eV": 6.08, "stable_charges": [1, 0, -1], "transition_levels": [{"charges": "+1/0", "above_valence_band_eV": 0.41, "below_conduction_band_eV": 5.67}, {"charges": "0/-1", "above_valence_band_eV": 0.72, "below_conduction_band_eV": 5.36}], "capture_of_a_carrier": {"charge_before": 0, "captures": "electron", "zero_phonon_line_eV": 5.36, "relaxation_energy_eV": 1.49, "mean_phonon_energy_meV": 71, "huang_rhys_factor": 21.0, "classical_barrier_to_nonradiative_capture_eV": 2.52, "emission_peak_if_radiative_eV": 3.87, "emission_width_at_300_K_eV": 0.81}}, "structure": {"cell": {"a": 5.247, "b": 5.031, "c": 5.06}, "sites": [["Hf", "4a", 0.0325, 0.233, 0], ["O", "4a", 0.133, 0.43, 0.3602], ["O", "4a", 0.2321, 0.9611, 0.7499]], "relaxed_in": "r²SCAN", "starting_structure": "a calculated one from the Materials Project"}, "ground_state": {"method": "r²SCAN", "program": "our DFT code", "energy_above_hull_meV_per_atom": 20, "magnetic_order": "none"}, "notes_on_the_results": {"notes": ["VASP then relaxed the perfect cell and four of the defect's structures in HSE06, on the same lattice. The perfect cell's atoms moved by up to 0.01 Å, which gained 0.02 eV, and the defect's structures were given the same moves beforehand. The valence-band top is the perfect cell's highest level, moved by r²SCAN's step from its k-point to the true top, and the gap of 6.1 eV is HSE06's by our DFT code. These values leave out spin–orbit coupling, which narrows the ground state's gap by 0.05 eV.", "With r²SCAN, VASP also relaxed the states that are stable or nearly so in a larger supercell, of 192 atoms whose images lie 14.3 Å apart, and corrected them likewise. That changed their energies by −0.06 eV at +1, −0.02 eV at 0 and −0.06 eV at −1. HSE06 wasn't run in that cell, and its energies at those charges are given the same changes.", "As the Fermi level rises through the gap, the defect's charge goes from +1 to 0, then −1. (+1/0) lies 0.41 eV above the valence-band top and 5.67 eV below the conduction-band bottom. (0/−1) lies 0.72 eV above the valence-band top and 5.36 eV below the conduction-band bottom.", "Counting from the valence-band top, the study from r²SCAN's energies, in the same gap, has (+1/0) unsettled at 0.01 eV; (0/−1) at 0.82 eV. That study's energy at a charge of 0 isn't plain r²SCAN's, whose self-interaction tends to spread a carrier. The trapped hole's energy is taken from its orbital, as calculated in the same structure without that carrier.", "At a charge of −1, it has 7 O at 2.22 to 2.45 Å, where Hf had 7 O at 2.03 to 2.25 Å. At a charge of 0, with one unpaired electron and 82% of the atoms' spin on two O, it has 7 O at 2.30 to 2.43 Å, where Hf had 7 O at 2.03 to 2.25 Å. At a charge of +1, it has 7 O at 2.20 to 2.46 Å, where Hf had 7 O at 2.03 to 2.25 Å, and lies 0.3 Å off the site, and one O atom has moved 1.0 Å off its site.", "The defect's own relaxation in HSE06 gained 0.04 eV at +1, 0.33 eV at 0 and 0.01 eV at −1. With self-interaction taken out, the study in r²SCAN traps a hole 0.82 eV from the valence-band top, at a charge of 0. Methods can differ by half an eV or more on such a carrier, even on one structure.", "At a charge of 0 the defect can capture an electron from the conduction-band bottom, which frees 5.36 eV. The atoms then move, by 3.2 amu^½ Å in mass-weighted distance, and give 1.49 eV to phonons, so the emission peaks at 3.87 eV. Of that relaxation, 0.28 eV is the correction for the cell's size, mostly for the ions' polarisation beyond it. The motion and its forces are only those within the cell. By the forces that set off that motion, the phonons' mean energy is 71 meV, and so the Huang–Rhys factor is 21. That makes the band 0.76 eV wide at half its height in the cold, and 0.81 eV at 300 K. The two states' parabolas cross 2.5 eV up, which is the classical barrier to capture without light. Any error in HSE06's gap passes into these energies. Stiff modes rule the phonons' mean energy, so the Huang–Rhys factor is a lower bound. In our one test, HSE06 put the emission of C in GaN 0.6 eV too low.", "In the study in r²SCAN, the last hole at a charge of +1 is bound hardly more deeply, if at all, than one that traps itself in the perfect crystal, which gains 0.56 eV with its self-interaction avoided. So it may belong or pass to the host, and that charge may not be stable. HSE06 often makes so wide a gap too narrow, by a few tenths of an eV or, in the widest, by over 2 eV, so levels may lie further from one edge or both than is given, and one just inside the true gap may be missed.", "The remaining notes are on the crystal's structure and ground state.", "The crystal lies 20 meV per atom above another structure of this formula, a measured one (COD 1528988) in space group P2_1/c."]}, "run_times": {"this_property": ["Our DFT code, r²SCAN single point (12 atoms, 96 k-points): 13 s on 4 vCPUs (AMD EPYC).", "Our DFT code, HSE06 single point with band energies (12 atoms, 36 k-points, bands at 10 k-points): 60 s on 16 vCPUs (AMD EPYC).", "Our DFT code, r²SCAN single point with band energies (12 atoms, 128 k-points, bands at 4 k-points): 17 s on 4 vCPUs (AMD EPYC).", "Our DFT code, r²SCAN DFPT Γ-point phonons, permittivity and Born charges with their ground state (12 atoms, 96 k-points, further k-points of its own for the field's response): 32 s on 16 vCPUs (AMD EPYC).", "pydefect, finite-size charge corrections, 41 runs: 2 to 4 s each on 4 vCPUs, summing to 1.9 min.", "Its runs, timed or not, include those on the perfect crystal, and the semilocal search for the defect's structures."]}}